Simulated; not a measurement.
{"formula": "LiCu3MnSe4", "space_group": "P-43m", "property": "relaxed structure and formation energy", "method": {"name": "r²SCAN", "program": "dft", "known_error": "On magnetic metals in our tests, it missed measured formation enthalpies by 0.08 eV per atom and volumes by 2% on average. Its competing phases and elements may have used any of our builds. Put on one zero, their energies agreed within 0.13 meV per atom in nine of ten, but about one magnetic run in fifty ended in another state."}, "notes": ["A learned potential took the relaxation's first steps, and DFT finished it. No distortion of lower symmetry was looked for, except any that an order of spins or orbitals brings, so the crystal may be unstable against one.", "The hull is built from a list of measured and predicted phases of these elements, in the same method. Most of those were relaxed by a learned potential and then loosely by DFT, which in a few left the potential's cell as it was.", "In our tests the cohesive energies of 22 transition metals missed by 0.4 eV per atom on average, and a compound carries its elements' errors in proportion.", "The states at the Fermi level are averaged over about 0.1 eV.", "Our list of phases has no other structure of this formula, so none was compared.", "r²SCAN can give a metal moments that are too large, or that the real one lacks, and can choose the wrong order."], "caution": "Some of these results are doubtful; see the notes after them.", "values": {"formation_energy_eV_per_atom": -0.539, "energy_above_hull_meV_per_atom": 35, "cohesive_energy_eV_per_atom": 3.49, "band_gap_eV": 0.0, "states_at_fermi_level_per_eV_per_atom": 0.41, "unenhanced_sommerfeld_coefficient_mJ_per_K2_per_mol_of_atoms": 0.97, "density_g_per_cm3": 5.16, "volume_Å3_per_atom": 20.31, "magnetic_order": "ferromagnetic", "kind_of_order_is_decided_in_this_method": true, "net_moment_μB_per_formula_unit": 3.0, "dimensions_of_bonding": 3, "is_polar": false, "nearest_neighbours_Å": {"Mn–Se": 2.41, "Cu–Se": 2.44, "Li–Se": 2.5}, "neighbours": {"Li": "4 Se at 2.50 Å [LiSe₄ tetrahedron]", "Cu": "4 Se at 2.44 Å and 2 Mn at 2.84 Å [CuSe₄ tetrahedron]", "Mn": "4 Se at 2.41 Å and 6 Cu at 2.84 Å [MnSe₄ tetrahedron]", "Se": "1 Mn at 2.41 Å, 3 Cu at 2.44 Å and 1 Li at 2.50 Å"}, "lowest_mixture_of_other_formulas": [{"formula": "Cu3Se2", "space_group": "P-42_1m", "share_of_atoms": 0.486, "formation_energy_eV_per_atom": -0.191, "structure_is_from": "the Materials Project"}, {"formula": "CuMn2Se4", "space_group": "Fd-3m", "share_of_atoms": 0.292, "formation_energy_eV_per_atom": -0.651, "structure_is_by_analogy": true}, {"formula": "Li2Se", "space_group": "Fm-3m", "share_of_atoms": 0.167, "formation_energy_eV_per_atom": -1.429, "structure_is_from": "the Materials Project"}, {"formula": "MnSe", "space_group": "F-43m", "share_of_atoms": 0.056, "formation_energy_eV_per_atom": -0.94, "structure_is_from": "the Materials Project"}], "energy_above_that_mixture_meV_per_atom": 35}, "structure": {"cell": {"a": 5.675}, "sites": [["Li", "1a", 0, 0, 0], ["Cu", "3c", 0, 0.5, 0.5], ["Mn", "1b", 0.5, 0.5, 0.5], ["Se", "4e", 0.2547, 0.2547, 0.2547]], "relaxed_in": "r²SCAN", "before_relaxation": {"source": "a calculated one from the Open Quantum Materials Database", "space_group": "P-43m", "cell": {"a": 5.651}, "sites": [["Li", "1a", 0, 0, 0], ["Cu", "3c", 0, 0.5, 0.5], ["Mn", "1b", 0.5, 0.5, 0.5], ["Se", "4e", 0.2552, 0.2552, 0.2552]]}}, "notes_on_the_results": {"notes": ["Through its 4 Se, Li shares corners with 12 Cu and 4 Mn. Through its 4 Se, Cu shares edges with 2 Mn, and corners with 4 Li and 8 Cu (Cu–Se–Cu 110°). Through its 4 Se, Mn shares edges with 6 Cu, and corners with 4 Li.", "The formation energy is relative to bcc Li, fcc Cu, antiferromagnetic δ-Mn (lower in r²SCAN than its usual form) and trigonal Se.", "The MnSe in the mixture lies 40 meV per atom below its usual form, which is in space group Fm-3m (COD 1541251).", "The Mn ions lie on a symmetry axis and, by a rough count from the net moment, may have their d level partly filled. Uniform strains that split it led to no clearly lower state, but no run started from a Jahn–Teller distortion that alternates from ion to ion. So r²SCAN could have missed a gap that needs such a distortion, or an order of the orbitals or charges."]}, "run_times": {"relaxation_and_ground_state": ["The learned potential PET-OMat, first guess at the structure, which DFT may not use (9 atoms): 6 s on 4 vCPUs (AMD EPYC).", "r²SCAN single point, 9 runs (spin-polarised): from 8 s (9 atoms, 5×5×5 k-mesh, light settings) to 21 s (18 atoms, 128 k-points, light settings) on 4 vCPUs, summing to 1.9 min.", "r²SCAN single point, 4 runs (spin-polarised): from 15 s (18 atoms, 128 k-points, light settings) to 75 s (36 atoms, 64 k-points, light settings) on 16 vCPUs, summing to 2.2 min.", "r²SCAN relaxation (9 atoms, 256 k-points, spin-polarised, 5 steps): 9 s on 16 vCPUs (AMD EPYC).", "r²SCAN single point with band energies (9 atoms, 500 k-points, bands at 55 k-points, spin-polarised): 14 s on 16 vCPUs (Intel Xeon).", "r²SCAN single point with band energies (9 atoms, 500 k-points, bands at 15 k-points, spin-polarised): 21 s on 4 vCPUs (Intel Xeon).", "Together these used 51 vCPU-minutes."]}}